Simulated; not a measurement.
{"formula": "Sc2W3O12", "space_group": "Pbcn", "property": "elastic stiffness", "method": {"name": "r²SCAN, from the stresses under strains of about 1% with the atoms relaxed, at 0 K", "program": "dft", "known_error": "In our tests of r²SCAN on semiconductors and insulators without moments, the bulk modulus was typically 6% from the measured one (167 crystals), and the shear modulus 4%, mostly too high (57)."}, "notes": ["The constants are the independent ones, in Voigt's notation, with x along a and y in the plane of a and b.", "The first three moduli are a polycrystal's, as Hill's means of Reuss's and Voigt's bounds, and they give the sound speeds and the Debye temperature. The hydrostatic bulk modulus is a single crystal's, in the limit of zero pressure. The minimum conductivity is Cahill's estimate of what vibrations alone would carry in the same solid fully disordered, at high temperature, and isn't the crystal's.", "An elastically stable crystal can still have unstable vibrations.", "The values leave out spin–orbit coupling.", "The remaining notes are on the crystal's structure and ground state.", "In a wide-gap oxide of Ti, V, Nb, Ta, Mo or W, the gap in r²SCAN is typically 0 to 15% below the measured edge of absorption, by our tests."], "values": {"bulk_modulus_GPa": 35.2, "shear_modulus_GPa": 25.0, "young_modulus_GPa": 60.6, "poisson_ratio": 0.21, "elastically_stable": true, "elastic_constants_GPa": {"C11": 51.5, "C12": 6.5, "C13": 2.1, "C22": 95.5, "C23": 45.9, "C33": 92.7, "C44": 35.1, "C55": 18.2, "C66": 17.8}, "density_g_per_cm3": 4.43, "hydrostatic_bulk_modulus_GPa": 31.6, "bulk_modulus_bounds_GPa": [31.6, 38.7], "shear_modulus_bounds_GPa": [23.4, 26.6], "universal_anisotropy_index": 0.9, "bulk_over_shear_modulus": 1.41, "young_moduli_along_x_y_z_GPa": [51.0, 72.2, 70.6], "linear_compressibilities_along_x_y_z_per_TPa": [18.4, 5.56, 7.62], "longitudinal_sound_speed_km_per_s": 3.93, "transverse_sound_speed_km_per_s": 2.37, "mean_sound_speed_km_per_s": 2.63, "debye_temperature_K": 296, "minimum_lattice_thermal_conductivity_W_per_m_K": 0.69}, "measured": ["Measured: density 4.49 g/cm³.", "Measured: density 4440 kg/m³."], "structure": {"cell": {"a": 13.364, "b": 9.622, "c": 9.718}, "sites": [["Sc", "8d", 0.1189, 0.2493, 0.0342], ["W", "4c", 0, 0.9756, 0.25], ["W", "8d", 0.1444, 0.3959, 0.3808], ["O", "8d", 0.0275, 0.3215, 0.4246], ["O", "8d", 0.0603, 0.13, 0.8743], ["O", "8d", 0.0905, 0.0828, 0.1691], ["O", "8d", 0.1397, 0.4219, 0.9081], ["O", "8d", 0.1692, 0.3634, 0.2044], ["O", "8d", 0.2393, 0.3213, 0.4852]], "relaxed_in": "r²SCAN", "starting_structure": "a calculated one from the Open Quantum Materials Database"}, "ground_state": {"method": "r²SCAN", "program": "dft", "energy_above_hull_meV_per_atom": 0, "magnetic_order": "none"}, "run_times": {"this_property": ["r²SCAN relaxation in a fixed cell for the elastic constants, 7 runs (68 atoms, 3×3×3 k-mesh): from 57 s (3 steps) to 3.0 min (6 steps) on 16 vCPUs (Intel Xeon), summing to 16 min."]}}